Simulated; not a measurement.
{"formula": "RuIrGa2", "space_group": "P4/mmm", "property": "Mössbauer parameters", "of": {"nucleus": "193Ir"}, "method": {"name": "r²SCAN", "program": "dft", "known_error": "These runs use's own PAW data, which differ from the ground state's."}, "notes": ["Spin–orbit coupling is left out, which can move the gradients at and beside Ir. In our tests it moved some heavy elements' by next to nothing, and Bi's in Bi₂Se₃ by over half."], "structure": {"cell": {"a": 4.249, "c": 3.014}, "sites": [["Ru", "1a", 0, 0, 0], ["Ir", "1c", 0.5, 0.5, 0], ["Ga", "2e", 0, 0.5, 0.5]], "relaxed_in": "r²SCAN", "starting_structure": "a calculated one from the Open Quantum Materials Database"}, "values": {"sites": {"Ir": {"isomer_shift_mm_per_s": -1.02, "quadrupole_splitting_mm_per_s": 1.55, "Vzz_1e21_V_per_m2": 10.1, "asymmetry": 0, "Vzz_axis": "along c"}}}, "ground_state": {"method": "r²SCAN", "program": "dft", "energy_above_hull_meV_per_atom": 17, "magnetic_order": "none"}, "notes_on_the_results": {"notes": ["The parameters are for atoms at rest. Velocities are for the γ ray of 73 keV. The splitting has the sign of eQVzz, for the ground level's tabulated quadrupole moment Q of +751 mb (Stone, IAEA, INDC(NDS)-0833, 2021).", "By Löwdin's projections in the DFT code, Ir's d orbitals hold 8.13 electrons, and dxy + dx²−y² − (dxz + dyz)/2 − dz² is +0.04, with z along the axis of Vzz. These counts move charge from anions to cations, so they compare only between sites with like neighbours, and to about 0.03 electron. A positive imbalance makes Vzz more positive, but uneven p orbitals, which aren't counted, often outweigh it.", "The isomer shift is against Ir metal, from the density at the nucleus by a straight line that is fitted to the measured shifts of 7 sites. So few sites make the known error itself unsure, and five of them are complex ions, which we calculated in salts of our own choice.", "The remaining notes are on the crystal's structure and ground state.", "The crystal lies 17 meV per atom above another structure of this formula, one from the Materials Project in space group Fm-3m."]}, "run_times": {"this_property": ["r²SCAN single point with electric field gradients (4 atoms, 17,576 k-points): 2.0 min on 4 vCPUs (Intel Xeon).", "r²SCAN single point with electric field gradients on a coarser k-mesh as a check (4 atoms, 7,056 k-points): 24 s on 4 vCPUs (Intel Xeon).", "r²SCAN single point (4 atoms, 3,630 k-points): 31 s on 4 vCPUs (Intel Xeon).", "Together these used 12 vCPU-minutes."]}}